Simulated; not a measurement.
{"formula": "Ca3Fe2N4", "space_group": "Imm2", "property": "band gap and magnetic moments under pressure", "method": {"name": "r²SCAN, from cells of slightly less and more volume with the shape and atoms relaxed, at 0 K", "program": "dft", "known_error": "In our tests of r²SCAN on nine mostly stiff crystals without moments, the gap's dE/d ln V was on average 1.0 eV from the measured one and its dE/dP 7 meV per GPa, though a soft crystal's error per GPa can be many times that, and those tests say nothing of a magnet's slopes."}, "notes": ["The remaining notes are on the crystal's structure and ground state.", "r²SCAN can choose the wrong magnetic order, or give one to a crystal that really has none."], "caution": "Some of these results are doubtful; see the notes after them.", "structure": {"cell": {"a": 4.822, "b": 10.27, "c": 5.906}, "sites": [["Ca", "2a", 0, 0, 0], ["Ca", "4d", 0, 0.3124, 0.2837], ["Fe", "4d", 0, 0.3846, 0.806], ["N", "2b", 0, 0.5, 0.0287], ["N", "2b", 0, 0.5, 0.5681], ["N", "4d", 0, 0.2211, 0.87]], "relaxed_in": "r²SCAN", "starting_structure": "a calculated one from the Materials Project"}, "values": {"gap_slope_with_pressure_meV_per_GPa": null, "gap_slope_with_log_volume_eV": null, "least_direct_gap_slope_with_log_volume_eV": null, "log_moment_slope_with_log_volume": 0.45, "hydrostatic_bulk_modulus_GPa": 70.6}, "ground_state": {"method": "r²SCAN", "program": "dft", "energy_above_hull_meV_per_atom": 88, "band_gap_eV": 0.84, "magnetic_order": "antiferromagnetic"}, "notes_on_the_results": {"notes": ["With 2% less and more volume (steps of 0.02 in ln V), and the shape and atoms relaxed, in the same magnetic order, the pressure changes by +1.40 and −1.42 GPa, which is a bulk modulus of 70.6 GPa. Each 1% of volume changes a by 0.40%, b by −0.02% and c by 0.62%.", "The r²SCAN gap changes by −47 meV when squeezed and by +39 meV when stretched. Those make no single slope. The squeezed side alone gives a dE/d ln V of 2.34 eV and the stretched side 1.93, and neither counts as a result.", "The least direct gap changes by −45 meV when squeezed and by +35 meV when stretched. Those make no single slope. The squeezed side alone gives a dE/d ln V of 2.23 eV and the stretched side 1.76, and neither counts as a result.", "The integral of the spin density's size, which is 0.55 μB per atom, changes by −0.90% when squeezed and by +0.91% when stretched, so d ln m/d ln V is 0.45.", "The remaining notes are on the crystal's structure and ground state.", "Without a U, the gap in r²SCAN of a compound with moments on an open d shell can be several times too narrow."]}, "run_times": {"this_property": ["r²SCAN relaxation in a fixed cell, 9 runs (18 atoms, 128 k-points, spin-polarised): from 24 s (3 steps) to 67 s (5 steps) on 16 vCPUs (AMD EPYC), summing to 6.7 min.", "r²SCAN single point with band energies, 3 runs (18 atoms, 128 k-points, bands at 58 k-points, spin-polarised): 34 to 38 s each on 16 vCPUs (AMD EPYC), summing to 1.8 min.", "Together these used 2.3 vCPU-hours."]}}